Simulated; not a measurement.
{"formula": "Na3Ca2TeO6", "space_group": "C2/m", "property": "magnetic ground state among collinear orders", "method": {"name": "r²SCAN", "program": "dft", "known_error": "On oxides and halides that come out as metals without a U in our tests, it told rightly whether a magnet has a net moment or is an antiferromagnet in 25 of 44, and gave moments to 32 of 38 that have no magnetic order. Its competing phases and elements may have used any of our builds. Put on one zero, their energies agreed within 0.13 meV per atom in nine of ten, but about one magnetic run in fifty ended in another state."}, "notes": ["The moments are spins alone, and a site's is that within a sphere whose radius is about 0.4 of its atom's shortest bond.", "A label such as O1 counts that element's sites, in the structure's order.", "The values with spin–orbit coupling rest on a further run, with no atom moved and the spins started along c. All the others leave it out.", "The polarisation is averaged over about 0.1 eV.", "Without a U, r²SCAN can turn an insulating oxide or halide with moments into a metal.", "r²SCAN can give a metal moments that are too large, or that the real one lacks, and can choose the wrong order."], "caution": "Some of these results are doubtful; see the notes after them.", "values": {"magnetic_order": "ferromagnetic", "kind_of_order_is_decided_in_this_method": false, "net_moment_μB_per_formula_unit": 0.88, "magnetisation_T": 0.065, "site_moments_μB": {"Te": 0.12, "O1": 0.1, "O2": 0.1}, "with_spin_orbit": {"net_spin_moment_μB_per_formula_unit": 0.83}, "without_it_on_the_same_k_points": {"net_spin_moment_μB_per_formula_unit": 0.83}, "list_of_orders": [{"order": "parallel spins", "energy_meV_per_magnetic_atom": 0}, {"order": "no moments", "energy_meV_per_magnetic_atom": 7.0}]}, "structure": {"cell": {"a": 5.793, "b": 10.04, "c": 5.816, "beta": 109.52}, "sites": [["Na", "2a", 0, 0, 0], ["Na", "4g", 0, 0.3388, 0], ["Ca", "4h", 0, 0.167, 0.5], ["Te", "2d", 0, 0.5, 0.5], ["O", "4i", 0.271, 0, 0.7105], ["O", "8j", 0.2214, 0.3504, 0.7168]], "relaxed_in": "r²SCAN", "starting_structure": "a calculated one from the Alexandria database"}, "ground_state": {"method": "r²SCAN", "program": "dft", "energy_above_hull_meV_per_atom": 90}, "notes_on_the_results": {"notes": ["By their coarse meshes of k-points, the list's energies can be several meV off.", "The magnetic order is undecided, since no order with opposed spins was tried. The values are for parallel spins.", "This is the lowest state found from two collinear starts. The list's distances and energies, per Te or O atom, are from rougher runs with fewer k-points, on the structure relaxed from parallel spins. With the two compared states relaxed and with the full k-points, the best other state lies 6.8 meV per Te or O atom higher.", "The ground state's Fermi level lies about 0.9 eV above a gap of about 1.9 eV, with 1 electron between them for every 12 atoms, and about 0.6 eV below a gap of about 2.4 eV, with 1 hole between them for every 12 atoms. The majority spin has a gap of 3.00 eV, with the Fermi level within 0.05 eV of its lower edge.", "By the formula's charges, its Te has a partly filled s shell, so in the real crystal those ions may split into two valences, and have no moments. In our tests the lowest forms of BaBiO₃, SrBiO₃ and BiO₂ had two Bi sites and no moments."]}}